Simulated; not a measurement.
{"material": "β-Al₀.₇₅Ga₁.₂₅O₃/β-AlIn₀.₅Ga₀.₅O₃ on β-Ga₂O₃(001)", "family": "junctions of β-Ga₂O₃'s alloys", "design": {"substrate": "beta-Ga2O3", "face": "001", "first": "beta-Al0.75Ga1.25O3", "second": "beta-AlIn0.5Ga0.5O3"}, "junction": "β-Al₀.₇₅Ga₁.₂₅O₃/β-AlIn₀.₅Ga₀.₅O₃ on β-Ga₂O₃(001)", "structure": "β-gallia", "substrate": "β-Ga₂O₃", "face": "(001)", "method": {"program": "dft", "version": "0.2.0 for most permittivities and relaxations of superlattices", "settings": "PAW at 520 eV. Each layer is relaxed in r²SCAN as a strained bulk crystal. Its band edges are those of a dielectric-dependent hybrid, which is PBE0 with its share of exact exchange set once to the inverse of the layer's electronic permittivity in r²SCAN. r²SCAN adds the shifts from a finer k-mesh and from spin–orbit coupling. The potentials at the atoms of an r²SCAN superlattice line up the two layers, whose middles are held while the interfaces relax, and the barriers are the mean of its two interfaces'."}, "check_against_measurements": {"summary": "The barrier for electrons was compared with 10 measured junctions of β-(Al,Ga)₂O₃ on β-Ga₂O₃ (Bhuiyan et al., 2020, 2021 and 2023; Wakabayashi et al., 2018), each a valence offset from photoemission plus measured gaps, with up to 52% Al, which was rounded to eighths. Its mean error was 0.07 eV in a value and 0.12 eV in a change between two junctions, but nine of the ten come from one laboratory and are uncertain by 0.15 to 0.2 eV, and four are on (100), which isn't offered here since its calculated value depends by up to 0.2 eV on where the alloy's cell is cut. The barrier for holes, on which the type of alignment rests, failed its check, and the face's effect, alloys with In or more Al, other substrates and the gaps are unchecked.", "properties": {"barrier for electrons": {"bar": "met", "least_change_taken_as_resolved": "0.2 eV"}}, "failed": {"barrier for holes": "an error in a change of 0.133 eV, against a bar of 0.06 and 0.125 for predicting no change"}}, "warnings": "An alloy is one small ordered cell, the interfaces are undoped, and the atoms don't vibrate. Whether a layer could be grown, or would relax its strain, separate or take another structure, is untested.", "definitions": "The barrier for electrons is the second layer's conduction edge less the first's, and that for holes is the first's valence edge less the second's. Of the four methods, the last is the result, and the only one that the check against measurements speaks of. The substrate only sets the lattice in the plane. Strain is positive under tension, against a lattice that in an alloy is interpolated linearly between calculated ones.", "barriers_from_the_first_layer_into_the_second_eV": {"r²SCAN": {"electrons": -0.395, "holes": -0.12}, "HSE06": {"electrons": -0.449, "holes": -0.135}, "dielectric-dependent hybrid": {"electrons": -0.455, "holes": -0.117}, "that hybrid with spin–orbit coupling": {"electrons": -0.455, "holes": -0.116}}, "calculated_alignment": "straddling (type I)", "layers": [{"material": "β-Al₀.₇₅Ga₁.₂₅O₃", "is_an_ordered_model_of_an_alloy": true, "strains_along_the_cell_vectors_in_the_plane_percent": [1.39, 1.6], "principal_strains_in_the_plane_percent": [1.39, 1.6], "strain_along_the_growth_percent": -0.91, "mean_bonds_A": {"Al–O": 1.951, "Ga–O": 2.001, "Ga–O in tetrahedra": 1.852}, "electronic_permittivity_r2scan": 3.47, "share_of_exact_exchange": 0.288, "orbitals_of_the_edges_r2scan": {"valence": {"O 2p": 0.985, "Ga 3d": 0.01}, "conduction": {"O 2s": 0.305, "O 2p": 0.051, "Al 3s": 0.136, "Ga 4s": 0.499, "Ga 4p": 0.007}}, "gap_eV": {"r²SCAN": 3.466, "HSE06": 4.593, "dielectric-dependent hybrid": 5.713, "that hybrid with spin–orbit coupling": 5.714}, "structure_before_relaxing_A": {"symbols": ["O", "O", "O", "O", "O", "O", "O", "O", "O", "O", "O", "O", "Al", "Al", "Al", "Ga", "Ga", "Ga", "Ga", "Ga"], "cell": [[12.254, 0.0, 0.0], [0.0, 3.039, 0.0], [-1.366191, 0.0, 5.520521]], "positions": [[1.871629, 0.0, 0.607257], [7.998629, 1.5195, 0.607257], [5.726873, 0.0, 1.418774], [11.853873, 1.5195, 1.418774], [9.537033, 0.0, 2.412468], [3.410033, 1.5195, 2.412468], [1.350777, 0.0, 3.108053], [7.477777, 1.5195, 3.108053], [5.160936, 0.0, 4.101747], [-0.966064, 1.5195, 4.101747], [9.01618, 0.0, 4.913264], [2.88918, 1.5195, 4.913264], [7.658656, 0.0, 1.733444], [1.531656, 1.5195, 1.733444], [3.229153, 0.0, 3.787077], [9.356153, 1.5195, 3.787077], [10.871071, 0.0, 1.131707], [4.744071, 1.5195, 1.131707], [0.016738, 0.0, 4.388814], [6.143738, 1.5195, 4.388814]]}, "structure_after_relaxing_A": {"symbols": ["O", "O", "O", "O", "O", "O", "O", "O", "O", "O", "O", "O", "Al", "Al", "Al", "Ga", "Ga", "Ga", "Ga", "Ga"], "cell": [[12.254, 0.0, 0.0], [0.0, 3.039, 0.0], [-1.423292, 0.0, 5.519195]], "positions": [[1.825313, -0.0, 0.659228], [7.900598, 1.5195, 0.622212], [5.755457, 0.0, 1.426624], [11.926111, 1.5195, 1.457805], [9.458773, -0.0, 2.363012], [3.350921, 1.5195, 2.402538], [1.378149, 0.0, 3.118482], [7.427922, 1.5195, 3.07997], [5.038963, -0.0, 4.065921], [-1.004961, 1.5195, 4.092087], [8.993868, 0.0, 4.934544], [2.890735, 1.5195, 4.872104], [7.610368, -0.0, 1.720552], [1.530767, 1.5195, 1.757327], [3.196679, 0.0, 3.770167], [9.319588, 1.5195, 3.781582], [10.911313, 0.0, 1.178466], [4.745164, 1.5195, 1.137482], [-0.000288, 0.0, 4.392898], [6.051638, 1.5195, 4.358943]]}}, {"material": "β-AlIn₀.₅Ga₀.₅O₃", "is_an_ordered_model_of_an_alloy": true, "strains_along_the_cell_vectors_in_the_plane_percent": [-1.14, -0.95], "principal_strains_in_the_plane_percent": [-1.14, -0.95], "strain_along_the_growth_percent": 1.13, "mean_bonds_A": {"In–O": 2.129, "Al–O": 1.969, "Al–O in tetrahedra": 1.788, "Ga–O in tetrahedra": 1.828}, "electronic_permittivity_r2scan": 3.44, "share_of_exact_exchange": 0.291, "orbitals_of_the_edges_r2scan": {"valence": {"O 2s": 0.005, "O 2p": 0.97, "Al 3p": 0.017}, "conduction": {"O 2s": 0.266, "O 2p": 0.131, "In 5s": 0.24, "In 5p": 0.022, "Al 3s": 0.103, "Al 3p": 0.01, "Ga 4s": 0.226}}, "gap_eV": {"r²SCAN": 2.951, "HSE06": 4.009, "dielectric-dependent hybrid": 5.141, "that hybrid with spin–orbit coupling": 5.142}, "structure_before_relaxing_A": {"symbols": ["O", "O", "O", "O", "O", "O", "O", "O", "O", "O", "O", "O", "In", "Al", "In", "Al", "Al", "Ga", "Al", "Ga"], "cell": [[12.254, 0.0, 0.0], [0.0, 3.039, 0.0], [-1.312956, 0.0, 5.706573]], "positions": [[1.877485, 0.0, 0.627723], [8.004485, 1.5195, 0.627723], [5.740554, 0.0, 1.466589], [11.867554, 1.5195, 1.466589], [9.560296, 0.0, 2.493773], [3.433296, 1.5195, 2.493773], [1.380748, 0.0, 3.212801], [7.507748, 1.5195, 3.212801], [5.20049, 0.0, 4.239984], [-0.92651, 1.5195, 4.239984], [9.063559, 0.0, 5.07885], [2.936559, 1.5195, 5.07885], [7.675372, 0.0, 1.791864], [1.548372, 1.5195, 1.791864], [3.265672, 0.0, 3.914709], [9.392672, 1.5195, 3.914709], [10.881984, 0.0, 1.169848], [4.754984, 1.5195, 1.169848], [0.05906, 0.0, 4.536726], [6.18606, 1.5195, 4.536726]]}, "structure_after_relaxing_A": {"symbols": ["O", "O", "O", "O", "O", "O", "O", "O", "O", "O", "O", "O", "In", "Al", "In", "Al", "Al", "Ga", "Al", "Ga"], "cell": [[12.254, 0.0, 0.0], [0.0, 3.039, 0.0], [-1.274202, 0.0, 5.734666]], "positions": [[1.663922, -0.0, 0.563453], [8.173168, 1.5195, 0.578152], [5.643856, -0.0, 1.464739], [11.813107, 1.5195, 1.430918], [9.800312, 0.0, 2.618166], [3.24516, 1.5195, 2.285575], [1.179486, -0.0, 3.1165], [7.734638, 1.5195, 3.449091], [5.335942, 0.0, 4.269928], [-0.833309, 1.5195, 4.303749], [9.315875, 0.0, 5.171214], [2.806629, 1.5195, 5.156514], [7.74507, 0.0, 1.920277], [1.377198, 1.5195, 1.688292], [3.234727, -0.0, 3.814389], [9.602599, 1.5195, 4.046374], [10.94249, 0.0, 1.196602], [4.66826, 1.5195, 1.116928], [0.037307, -0.0, 4.538065], [6.311538, 1.5195, 4.617738]]}}], "superlattice": {"thicknesses_A": {"β-Al₀.₇₅Ga₁.₂₅O₃": 13.8, "β-AlIn₀.₅Ga₀.₅O₃": 14.3}, "atoms_held": [1, 4, 7, 10, 13, 16, 19, 21, 23, 25, 26, 28, 31, 34, 37, 39, 41, 44, 46, 48, 51, 53, 54, 56, 58, 60, 63, 66, 69, 72, 75, 78, 80, 82, 85, 88, 91, 93, 95, 98], "structure_before_relaxing_A": {"symbols": ["O", "O", "O", "O", "O", "O", "O", "O", "O", "O", "O", "O", "O", "O", "O", "O", "O", "O", "O", "O", "O", "O", "O", "O", "O", "O", "O", "O", "O", "O", "Al", "Al", "Al", "Al", "Al", "Al", "Al", "Al", "Ga", "Ga", "Ga", "Ga", "Ga", "Ga", "Ga", "Ga", "Ga", "Ga", "Ga", "Ga", "O", "O", "O", "O", "O", "O", "O", "O", "O", "O", "O", "O", "O", "O", "O", "O", "O", "O", "O", "O", "O", "O", "O", "O", "O", "O", "O", "O", "O", "O", "In", "In", "Al", "Al", "In", "In", "In", "Al", "Al", "Al", "Al", "Al", "Ga", "Ga", "Al", "Al", "Al", "Ga", "Ga", "Ga"], "cell": [[12.254, 0.0, 0.0], [0.0, 3.039, 0.0], [5.510265, 0.0, 28.134652]], "positions": [[1.825313, 0.0, 0.659228], [12.656021, 0.0, 6.178423], [11.232729, 0.0, 11.697618], [7.900598, 1.5195, 0.622212], [6.477306, 1.5195, 6.141407], [5.054014, 1.5195, 11.660602], [5.755457, 0.0, 1.426624], [4.332165, 0.0, 6.945819], [2.908873, 0.0, 12.465014], [11.926111, 1.5195, 1.457805], [10.502819, 1.5195, 6.977], [9.079527, 1.5195, 12.496195], [9.458773, 0.0, 2.363012], [8.035481, 0.0, 7.882207], [6.612189, 0.0, 13.401402], [3.350921, 1.5195, 2.402538], [1.927629, 1.5195, 7.921733], [12.758337, 1.5195, 13.440928], [1.378149, 0.0, 3.118482], [12.208857, 0.0, 8.637677], [7.427922, 1.5195, 3.07997], [6.00463, 1.5195, 8.599165], [5.038963, 0.0, 4.065921], [3.615671, 0.0, 9.585116], [11.249039, 1.5195, 4.092087], [9.825747, 1.5195, 9.611282], [8.993868, 0.0, 4.934544], [7.570576, 0.0, 10.453739], [2.890735, 1.5195, 4.872104], [13.721443, 1.5195, 10.391299], [7.610368, 0.0, 1.720552], [6.187076, 0.0, 7.239747], [4.763784, 0.0, 12.758942], [1.530767, 1.5195, 1.757327], [12.361475, 1.5195, 7.276522], [10.938183, 1.5195, 12.795717], [3.196679, 0.0, 3.770167], [14.027387, 0.0, 9.289362], [9.319588, 1.5195, 3.781582], [7.896296, 1.5195, 9.300777], [10.911313, 0.0, 1.178466], [9.488021, 0.0, 6.697661], [8.064729, 0.0, 12.216856], [4.745164, 1.5195, 1.137482], [3.321872, 1.5195, 6.656677], [14.15258, 1.5195, 12.175872], [12.253712, 0.0, 4.392898], [10.83042, 0.0, 9.912093], [6.051638, 1.5195, 4.358943], [4.628346, 1.5195, 9.878138], [9.722591, 0.0, 17.228773], [8.448389, 0.0, 22.963439], [3.977837, 1.5195, 17.243472], [14.957635, 1.5195, 22.978138], [13.702525, 0.0, 18.130059], [12.428323, 0.0, 23.864725], [7.617776, 1.5195, 18.096238], [6.343574, 1.5195, 23.830904], [5.604981, 0.0, 19.283486], [16.584779, 0.0, 25.018152], [11.303829, 1.5195, 18.950895], [10.029627, 1.5195, 24.685561], [10.512357, 0.0, 14.047154], [9.238155, 0.0, 19.78182], [7.963953, 0.0, 25.516486], [4.813509, 1.5195, 14.379745], [15.793307, 1.5195, 20.114411], [14.519105, 1.5195, 25.849077], [14.668813, 0.0, 15.200582], [13.394611, 0.0, 20.935248], [12.120409, 0.0, 26.669914], [8.499562, 1.5195, 15.234403], [7.22536, 1.5195, 20.969069], [5.951158, 1.5195, 26.703735], [6.394746, 0.0, 16.101868], [5.120544, 0.0, 21.836534], [16.100342, 0.0, 27.5712], [12.1395, 1.5195, 16.087168], [10.865298, 1.5195, 21.821834], [9.591096, 1.5195, 27.5565], [15.803739, 0.0, 18.585597], [14.529537, 0.0, 24.320263], [9.435867, 1.5195, 18.353612], [8.161665, 1.5195, 24.088278], [12.567598, 0.0, 14.745043], [11.293396, 0.0, 20.479709], [10.019194, 0.0, 26.214375], [6.68147, 1.5195, 14.977028], [5.407268, 1.5195, 20.711694], [16.387066, 1.5195, 26.44636], [6.747159, 0.0, 17.861922], [5.472957, 0.0, 23.596588], [12.726929, 1.5195, 17.782248], [11.452727, 1.5195, 23.516914], [9.370178, 0.0, 15.468719], [8.095976, 0.0, 21.203385], [6.821774, 0.0, 26.938051], [3.390409, 1.5195, 15.548392], [14.370207, 1.5195, 21.283058], [13.096005, 1.5195, 27.017724]]}, "structure_after_relaxing_A": {"symbols": ["O", "O", "O", "O", "O", "O", "O", "O", "O", "O", "O", "O", "O", "O", "O", "O", "O", "O", "O", "O", "O", "O", "O", "O", "O", "O", "O", "O", "O", "O", "Al", "Al", "Al", "Al", "Al", "Al", "Al", "Al", "Ga", "Ga", "Ga", "Ga", "Ga", "Ga", "Ga", "Ga", "Ga", "Ga", "Ga", "Ga", "O", "O", "O", "O", "O", "O", "O", "O", "O", "O", "O", "O", "O", "O", "O", "O", "O", "O", "O", "O", "O", "O", "O", "O", "O", "O", "O", "O", "O", "O", "In", "In", "Al", "Al", "In", "In", "In", "Al", "Al", "Al", "Al", "Al", "Ga", "Ga", "Al", "Al", "Al", "Ga", "Ga", "Ga"], "cell": [[12.254, 0.0, 0.0], [0.0, 3.039, 0.0], [5.510265, 0.0, 28.134652]], "positions": [[1.736807, 0.0, 0.545801], [12.656021, 0.0, 6.178423], [11.168568, -0.0, 11.693584], [7.962099, 1.5195, 0.688411], [6.477306, 1.5195, 6.141407], [5.099041, 1.5195, 11.701616], [5.799699, 0.0, 1.416818], [4.332165, 0.0, 6.945819], [2.983249, -0.0, 12.559041], [11.897939, 1.5195, 1.472547], [10.502819, 1.5195, 6.977], [9.020074, 1.5195, 12.446173], [9.480051, -0.0, 2.374317], [8.035481, 0.0, 7.882207], [6.694652, -0.0, 13.520383], [3.326141, 1.5195, 2.391304], [1.927629, 1.5195, 7.921733], [12.75792, 1.5195, 13.286386], [1.366294, 0.0, 3.092019], [12.208857, 0.0, 8.637677], [7.438156, 1.5195, 3.101899], [6.00463, 1.5195, 8.599165], [5.033134, 0.0, 4.042273], [3.615671, 0.0, 9.585116], [11.25149, 1.5195, 4.116858], [9.825747, 1.5195, 9.611282], [8.993868, 0.0, 4.934544], [7.536879, -0.0, 10.446382], [2.890735, 1.5195, 4.872104], [13.756737, 1.5195, 10.396792], [7.643674, -0.0, 1.776873], [6.187076, 0.0, 7.239747], [4.881631, -0.0, 12.841766], [1.507297, 1.5195, 1.672966], [12.361475, 1.5195, 7.276522], [10.837273, 1.5195, 12.772842], [3.164109, -0.0, 3.759734], [14.027387, 0.0, 9.289362], [9.347436, 1.5195, 3.789574], [7.896296, 1.5195, 9.300777], [10.909696, 0.0, 1.136354], [9.488021, 0.0, 6.697661], [8.026919, -0.0, 12.215821], [4.766336, 1.5195, 1.207416], [3.321872, 1.5195, 6.656677], [14.254091, 1.5195, 12.152551], [12.253712, 0.0, 4.392898], [10.82084, 0.0, 9.906929], [6.051638, 1.5195, 4.358943], [4.646232, 1.5195, 9.902554], [9.700774, -0.0, 17.222433], [8.448389, 0.0, 22.963439], [4.042103, 1.5195, 17.245681], [14.957635, 1.5195, 22.978138], [13.702525, 0.0, 18.130059], [12.428826, 0.0, 23.827313], [7.617776, 1.5195, 18.096238], [6.347867, 1.5195, 23.846043], [5.604981, 0.0, 19.283486], [16.579327, 0.0, 24.998476], [11.303829, 1.5195, 18.950895], [10.040522, 1.5195, 24.709125], [10.592753, -0.0, 14.1351], [9.238155, 0.0, 19.78182], [7.982447, -0.0, 25.533904], [4.784407, 1.5195, 14.20417], [15.793307, 1.5195, 20.114411], [14.511142, 1.5195, 25.844867], [14.734814, -0.0, 15.305511], [13.394611, 0.0, 20.935248], [12.163473, 0.0, 26.61864], [8.453773, 1.5195, 15.183255], [7.22536, 1.5195, 20.969069], [5.945141, 1.5195, 26.715327], [6.344583, -0.0, 16.079638], [5.120544, 0.0, 21.836534], [16.057694, 0.0, 27.475815], [12.140513, 1.5195, 16.113045], [10.865298, 1.5195, 21.821834], [9.668582, 1.5195, 27.629938], [15.803739, 0.0, 18.585597], [14.497363, -0.0, 24.318215], [9.435867, 1.5195, 18.353612], [8.180078, 1.5195, 24.097974], [12.678, -0.0, 14.815037], [11.293396, 0.0, 20.479709], [10.041361, -0.0, 26.267873], [6.599114, 1.5195, 14.942836], [5.407268, 1.5195, 20.711694], [16.387504, 1.5195, 26.368755], [6.731255, -0.0, 17.85465], [5.472957, 0.0, 23.596588], [12.735351, 1.5195, 17.797901], [11.452727, 1.5195, 23.516914], [9.353153, -0.0, 15.473438], [8.095976, 0.0, 21.203385], [6.832836, 0.0, 26.934837], [3.488897, 1.5195, 15.522266], [14.370207, 1.5195, 21.283058], [13.102783, 1.5195, 27.057266]]}}, "run_times": ["r²SCAN relaxation of a strained layer in the DFT code, 2 runs (20 atoms): 36 to 44 s each on 16 vCPUs (AMD EPYC).", "r²SCAN bands and permittivity of a strained layer in the DFT code, 2 runs (20 atoms): 65 to 68 s each on 16 vCPUs (AMD EPYC).", "r²SCAN, HSE06, dielectric-dependent hybrid and spin–orbit levels of a strained layer in the DFT code, 2 runs (20 atoms): 65 to 93 s each on 16 vCPUs (AMD EPYC, Intel Xeon).", "r²SCAN relaxation of the superlattice (100 atoms): 109 s on 16 vCPUs (Intel Xeon)."]}